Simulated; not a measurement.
{"formula": "Ba2SrO3", "space_group": "Immm", "property": "point defect", "of": {"defect": "Cl on O's site", "site": ["O", "4j", 0.5, 0, 0.154]}, "method": {"name": "r²SCAN supercell at one k-point, searched from several starting structures in PBEsol, relaxed in VASP, given its energies by single points in our DFT code, corrected for its size, and set against HSE06's band edges", "program": "VASP 6.6.1 for the supercells' structures, with our DFT code for their energies, our DFT code for the band edges and the permittivity, and pydefect 0.10.1 for the correction", "known_error": "Twenty donors' levels were 0.15 eV from measured ones on average, but the seven deeper than 0.1 eV were 0.4 off and the worst 1.4; formation energies were 0.5 eV off for Schottky and Frenkel pairs, nearly all in halides, and a like calculation of neutral oxygen vacancies was 0.8 eV off. All those tests but the oxygen vacancies' had VASP's energies for the supercells, and not our DFT code's. The cells weren't relaxed again in our DFT code, which would usually change the energies only slightly."}, "notes": ["Charges from +1 to −1 were calculated, in a supercell of 54 atoms whose images lie 11.4 Å apart. There, at one mean-value k-point, away from Γ, VASP relaxed eleven defect structures with PBEsol, and then, with r²SCAN, the best at each charge that the defect held. A relaxation stops, often at its first step in the second functional, once it is predicted to gain under 4 meV more in the first or 8 meV in the second, and that gain is counted. One that runs out of steps may have up to 50 meV left. The size correction (after Kumagai and Oba) uses a static permittivity of 35 to 44 by axis. Of two sites it is on the one that is lowest at a charge of +1, by 0.00 eV in PBEsol. Its other charges were started only there, and on another site its levels may differ.", "The remaining notes are on the crystal's structure and ground state.", "The gap in r²SCAN is typically 20 to 30% too narrow, by our tests."], "caution": "Some of these results are doubtful; see the notes after them.", "structure": {"cell": {"a": 3.813, "b": 5.417, "c": 11.556}, "sites": [["Ba", "4i", 0, 0, 0.3346], ["Sr", "2a", 0, 0, 0], ["O", "2d", 0.5, 0, 0.5], ["O", "4j", 0.5, 0, 0.154]], "relaxed_in": "r²SCAN", "starting_structure": "a calculated one from the Alexandria database"}, "values": {"host_band_gap_eV": 3.54, "stable_charges": [1, 0], "further_charges_may_be_stable": true, "transition_levels": [{"charges": "+1/0", "above_valence_band_eV": 3.54, "below_conduction_band_eV": 0.0, "kind": "shallow donor"}], "formation_energy_with_fermi_level_at_valence_band_top_eV": {"+1": -2.05, "0": 1.49}, "formation_energy_with_fermi_level_in_mid_gap_eV": -0.28, "growth_for_these_energies": {"favours_the_defect": "most", "chemical_potentials_from_elements_at_0_K_eV": {"Cl": -4.55, "O": -5.46}, "in_equilibrium_with": ["the phases into which the crystal would decompose, in its place", "solid BaO from the Materials Project", "solid Ba₂O from our own calculations", "solid Ba₂OCl₂ (structure by analogy)"]}}, "ground_state": {"method": "r²SCAN", "program": "our DFT code", "energy_above_hull_meV_per_atom": 21, "magnetic_order": "none"}, "notes_on_the_results": {"notes": ["Aligned by the mean electrostatic potential, HSE06's valence-band top lies 0.74 eV below r²SCAN's, and its conduction-band bottom 0.31 eV above r²SCAN's, whose gap is 2.50 eV with the supercell's settings. Unless it is said below, a deep level stays put while those edges move, so its depth changes by that edge's shift.", "The formation energies and levels are from single points in our DFT code with r²SCAN, at the same k-point, on the structures that VASP relaxed: the perfect cell's and the defect's at a charge of +1. The elements' energies are our DFT code's too, as the chemical potentials are. The structures, the spins, the orbitals that decide which states count and the band masses are VASP's. So are r²SCAN's own gap and band edges above.", "The level (+1/0) is shallow: no deeper state of its electron was found by a search that began in PBEsol, and a hydrogen-like model with a calculated band mass of 0.49 free-electron masses binds it by under 0.01 eV.", "At a charge of +1, it has 2 Sr at 2.81 Å and 4 Ba at 2.95 to 3.03 Å, where O had 2 Sr at 2.61 Å and 4 Ba at 2.71 to 2.83 Å.", "These energies put the crystal 21 meV per atom above its competing phases of other formulas, which is within the functional's error, so it is taken as level with them, which narrows the chemical potentials' range or fixes them.", "At a charge of −1 the extra electrons spread widely from each of the search's usual starting structures that settled in PBEsol, whose conduction band lies too low. So four distorted starting structures were relaxed again at a k-point where that band lies 0.24 eV higher. None gave a settled structure with those electrons localised in the gap. A DX centre isn't ruled out.", "Cl₂ and O₂ are taken as no richer than at 1000 K and 1 bar, and all else is at 0 K. With the Fermi level less than 2.05 eV above the valence-band top its energy is below zero, so it would form until it had pushed the Fermi level back.", "Only the nearest neighbours are listed, so longer bonds may be left out. HSE06 often makes so wide a gap too narrow, by a few tenths of an eV or, in the widest, by over 2 eV, so levels may lie further from one edge or both than is given, and one just inside the true gap may be missed. The edges' error also passes into the formation energies of charged states, and of those with a shallow or localised carrier.", "Another form of this crystal is 2 meV per atom lower, so this one may be unstable to a distortion that this supercell can't hold."]}, "run_times": {"this_property": ["Our DFT code, r²SCAN single point, 3 runs: from 7 s (6 atoms, 72 k-points) to 21 s (54 atoms, 1 k-point, charged cell) on 4 vCPUs, summing to 43 s.", "Our DFT code, HSE06 single point (6 atoms, 72 k-points): 13 s on 16 vCPUs (AMD EPYC).", "Our DFT code, r²SCAN single point with band energies (6 atoms, 144 k-points, bands at 4 k-points): 7 s on 4 vCPUs (AMD EPYC).", "Our DFT code, r²SCAN DFPT Γ-point phonons, permittivity and Born charges with their ground state (6 atoms, 128 k-points, further k-points of its own for the field's response): 13 s on 16 vCPUs (AMD EPYC).", "pydefect, finite-size charge corrections, 10 runs: 2 s each on 4 vCPUs (AMD EPYC), summing to 20 s.", "Its runs, timed or not, include those on the perfect crystal, and any on an element, but not those behind its hull of competing phases."]}}